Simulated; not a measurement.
{"formula": "NaLiSe", "space_group": "Pnma", "property": "lattice thermal conductivity", "of": {"temperature_K": 300}, "method": {"name": "the phonons' Boltzmann equation with three-phonon, four-phonon and isotope scattering, and wave-like tunnelling between branches, on forces from r²SCAN", "program": "The DFT code, phono3py 4.13 and FourPhonon 1.3, with our own scripts for the force constants", "known_error": "In our test of r²SCAN near 300 K on 44 crystals that are bonded in three dimensions, it lay typically 13% above single crystals' measured values and 50% above polycrystals', and one in ten was off by a factor of 2."}, "notes": ["The crystal is taken as perfectly ordered, and any mixing of its elements on one kind of site, as in a solid solution, would usually lower the conductivity, and greatly if their masses differ widely.", "The conductivity is a mean over directions, for the perfect lattice as it is at 0 K, whether or not that survives to this temperature.", "The force constants were fitted to the forces in 118 randomly displaced supercells, with Born charges found by perturbation theory with r²SCAN.", "The strongest bonds set the cubic forces' share, which says little of a loosely held atom.", "The carriers' medians are weighted by the heat that each mode carries, and that of the free path needn't be the product of the other two. These medians follow whichever modes still carry the heat, so more scattering can raise them.", "Branches are counted from the lowest at each wavevector.", "The phonons' mesh has 637 wavevectors, and a listed mode's share of the heat is that of all its equivalent wavevectors together. The modes nearest Γ also stand for the longer waves that the mesh misses, so their shares, and those of the lowest frequencies, depend on the mesh. The four-phonon rates are sampled at random, so the lifetime and share of a mode that is scattered mostly that way can be far off.", "Tunnelling between branches is in the conductivity, and is left out of the shares of the heat and of the medians.", "Wavevectors q are in the reciprocal axes of the conventional cell.", "The remaining notes are on the crystal's structure and ground state.", "The gap in r²SCAN is typically 20 to 30% too narrow, by our tests."], "structure": {"cell": {"a": 7.143, "b": 4.241, "c": 7.718}, "sites": [["Na", "4c", 0.0149, 0.25, 0.1833], ["Li", "4c", 0.1428, 0.25, 0.5715], ["Se", "4c", 0.2777, 0.25, 0.8926]], "relaxed_in": "r²SCAN", "starting_structure": "a calculated one from the Materials Project"}, "values": {"conductivity_W_per_m_K": 3.2, "conductivity_by_axis_W_per_m_K": {"a": 3.1, "b": 3.6, "c": 2.9}, "isotopically_pure_conductivity_W_per_m_K": 3.3, "conductivity_in_100_nm_grains_W_per_m_K": 2.6, "conductivity_by_axis_within_one_100_nm_grain_W_per_m_K": {"a": 2.5, "b": 3.0, "c": 2.4}, "frequency_below_which_heat_is_carried_in_100_nm_grains_cm-1": {"50%": 76, "90%": 117}, "percent_of_heat_by_the_lowest_three_branches_in_100_nm_grains": 56, "lattice_thermal_diffusivity_mm2_per_s": 1.6, "isochoric_heat_capacity_MJ_per_m3_K": 1.95, "heat_carriers": {"median_free_path_nm": 13, "median_speed_km_per_s": 2.1, "median_lifetime_ps": 6.9, "percent_of_heat_capacity_that_carries_half_the_heat": 3.2}, "frequency_below_which_heat_is_carried_cm-1": {"50%": 68, "90%": 115}, "percent_of_heat_by_frequency_cm-1": {"0 to 40": 22, "40 to 60": 18, "60 to 80": 19, "80 to 100": 16, "100 to 120": 18, "120 to 140": 3, "over 140": 3}, "percent_of_heat_by_branch": {"1": 20, "2": 18, "3": 23, "4": 6, "5": 6, "6": 7, "7 to 36": 20}, "modes_that_carry_the_most_heat": [{"branch": 3, "at": "q = (1/7, 0, 0)", "equivalent_wavevectors": 2, "frequency_cm-1": 31, "speed_km_per_s": 4.5, "lifetime_ps": 30, "percent_of_heat": 2.2}, {"branch": 3, "at": "q = (0, 0, 1/7)", "equivalent_wavevectors": 2, "frequency_cm-1": 25, "speed_km_per_s": 4.0, "lifetime_ps": 42, "percent_of_heat": 2.1}, {"branch": 3, "at": "q = (0, 1/13, 0)", "equivalent_wavevectors": 2, "frequency_cm-1": 28, "speed_km_per_s": 4.6, "lifetime_ps": 24, "percent_of_heat": 1.6}, {"branch": 3, "at": "q = (1/7, 1/13, 1/7)", "equivalent_wavevectors": 8, "frequency_cm-1": 49, "speed_km_per_s": 4.3, "lifetime_ps": 7.9, "percent_of_heat": 1.5}, {"branch": 2, "at": "q = (1/7, 1/13, 0)", "equivalent_wavevectors": 4, "frequency_cm-1": 26, "speed_km_per_s": 2.8, "lifetime_ps": 31, "percent_of_heat": 1.4}, {"branch": 3, "at": "q = (1/7, 0, 1/7)", "equivalent_wavevectors": 4, "frequency_cm-1": 40, "speed_km_per_s": 4.2, "lifetime_ps": 13, "percent_of_heat": 1.4}, {"branch": 1, "at": "q = (1/7, 0, 1/7)", "equivalent_wavevectors": 4, "frequency_cm-1": 24, "speed_km_per_s": 2.6, "lifetime_ps": 30, "percent_of_heat": 1.2}, {"branch": 3, "at": "q = (0, 1/13, 1/7)", "equivalent_wavevectors": 4, "frequency_cm-1": 41, "speed_km_per_s": 4.6, "lifetime_ps": 9.6, "percent_of_heat": 1.1}], "heat_capacity_weighted_anharmonic_linewidth_percent_of_frequency": 2.3, "cubic_forces_at_classical_thermal_displacements_percent_of_harmonic": 23, "four_phonon_percent_of_heat_carrying_phonons_scattering": 16, "tunnelling_percent_of_conductivity": 6}, "ground_state": {"method": "r²SCAN", "program": "dft", "energy_above_hull_meV_per_atom": 0, "magnetic_order": "none"}, "notes_on_the_results": {"notes": ["The conductivity would be 24% higher without four-phonon scattering, and 1% higher in the relaxation-time approximation.", "Our own correction for the longest sound waves, which phono3py's mesh samples poorly, gives 8% of the conductivity.", "The grains' walls are taken to scatter every phonon. The conductivity in grains includes 0.18 W/(m K) of tunnelling, which was calculated again with the walls' scattering added to the modes' widths. The values by axis within one grain include tunnelling.", "Tunnelling isn't calculated again for the mean values without four-phonon scattering and with one isotope of each element, but is held at 0.18 W/(m K).", "By the fitted force constants, the lowest optical mode at Γ is 79 cm⁻¹, moving the atoms mostly along c, with 87% of its kinetic energy on Se and 11% on Na; and the lowest mode of the waves that double the cell, at q = (1/2, 0, 0), is 55 cm⁻¹, moving the atoms mostly along c, with 75% of its kinetic energy on Se and 20% on Na. A mode can be low because its atoms are heavy, so these shares needn't show which atom is held most loosely.", "A separate calculation of its harmonic spectrum, by frozen waves, found no imaginary mode at its own wavevectors."]}, "run_times": {"this_property": ["Drawing of randomly displaced supercells: 2 s on 4 vCPUs (AMD EPYC).", "r²SCAN single point, 110 runs: from 7 s (48 atoms, 2×2×2 k-mesh) to 17 s (60 atoms, 12 k-points) on 16 vCPUs (AMD EPYC), summing to 19 min.", "r²SCAN single point, 12 runs (36 atoms): from 15 s to 19 s (both of those: 2×2×2 k-mesh) on 4 vCPUs (AMD EPYC), summing to 3.6 min.", "r²SCAN DFPT permittivity and Born charges with their ground state (12 atoms, 54 k-points, further k-points of its own for the field's response): 20 s on 16 vCPUs (AMD EPYC).", "phono3py and FourPhonon, phonon Boltzmann transport with three-phonon scattering and randomly sampled four-phonon processes, after a fit of force constants to given forces (12 atoms, 637 three-phonon q-points): 2.3 min on 16 vCPUs (Intel Xeon).", "Together these used 6.1 vCPU-hours."]}}